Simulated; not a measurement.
{"formula": "Ba2HfO4", "space_group": "I4/mmm", "property": "point defect", "of": {"defect": "Ba on Hf's site"}, "method": {"name": "HSE06 supercell at one k-point, with the atoms held where r²SCAN left them after a search in PBEsol, and corrected for its size", "program": "VASP 6.6.1, with our DFT code for the band gap and the permittivities, and pydefect 0.10.1 for the correction", "known_error": "This sort of defect wasn't checked systematically, but donors' levels deeper than 0.1 eV were 0.3 eV from measured ones on average, and anion vacancies' 0.5 eV; it binds localised holes less deeply than our study in r²SCAN, by up to 2 eV in the widest gaps."}, "notes": ["Charges from +2 to −2 were calculated, in a supercell of 63 atoms whose images lie 11.1 Å apart. There, at one mean-value k-point, away from Γ, VASP relaxed 13 defect structures with PBEsol, and then, with r²SCAN, the best at each charge that the defect held. A relaxation stops, often at its first step in the second functional, once it is predicted to gain under 4 meV more in the first or 8 meV in the second, and that gain is counted. One that runs out of steps may have up to 50 meV left. The size correction (after Kumagai and Oba) uses a static permittivity of 19 to 34 by axis.", "This Ba has no valence electron left to give once the defect's charge is −2, so at 0 the further holes are on the host's atoms, some of which may have formed a new bond. Only the nearest neighbours are listed, so longer bonds may be left out.", "The remaining notes are on the crystal's structure and ground state.", "The gap in r²SCAN is typically 20 to 30% too narrow, by our tests."], "caution": "Some of these results are doubtful; see the notes after them.", "structure": {"cell": {"a": 4.166, "c": 13.482}, "sites": [["Ba", "4e", 0, 0, 0.3524], ["Hf", "2a", 0, 0, 0], ["O", "4c", 0, 0.5, 0], ["O", "4e", 0, 0, 0.1561]], "relaxed_in": "r²SCAN", "starting_structure": "a calculated one from the Materials Project"}, "values": {"host_band_gap_eV": 4.85, "stable_charges": null, "transition_levels": [{"charges": "+1/0", "above_valence_band_eV": null, "below_conduction_band_eV": null}, {"charges": "0/-2", "above_valence_band_eV": 1.73, "below_conduction_band_eV": 3.13}]}, "ground_state": {"method": "r²SCAN", "program": "our DFT code", "energy_above_hull_meV_per_atom": 0, "magnetic_order": "none"}, "notes_on_the_results": {"notes": ["VASP then ran HSE06 on five of the defect's structures and on the perfect cell, with the atoms held. Those are the states that were stable in r²SCAN or might become so, and the hybrid hasn't tested any other charge. The valence-band top is the perfect cell's highest level, moved by r²SCAN's step from its k-point to the true top, and the gap of 4.9 eV is HSE06's by our DFT code. These values leave out spin–orbit coupling, which hardly changes the ground state's gap.", "The study in r²SCAN has these doubts. At a charge of +1, but for the move of the valence-band top to HSE06's, holes are bound hardly more deeply than in the perfect crystal, if at all, and may lie on the host. So that charge isn't counted. By this method a hole also traps itself in the perfect crystal, by 0.45 eV, so no more than the rest of its depth binds it to the defect. Whether a charge more positive than 0 is stable isn't known, since that turns on an energy that this method can't give. The hybrid ran only on its structures, so a level beside a charge of +1 isn't settled here either.", "As the Fermi level rises through the gap, the defect's charge seems to go from +1 to 0, then −2. (+1/0) isn't settled, and came out 1.06 eV above the valence-band top and 3.80 eV below the conduction-band bottom. (0/−2) lies 1.73 eV above the valence-band top and 3.13 eV below the conduction-band bottom. It takes more than one electron at once (negative U), and there the charge −1 lies 0.16 eV higher.", "Counting from the valence-band top, the study from r²SCAN's energies, in the same gap, has (+1/0) at 1.24 eV; (0/−1) unsettled at 1.58 eV; (−1/−2) at 1.78 eV. That study's energy at a charge of −1 isn't plain r²SCAN's, whose self-interaction tends to spread a carrier. The trapped hole's energy is taken from its orbital, as calculated in the same structure without that carrier. Not all of that study's levels are settled.", "At a charge of −2, it has 6 O at 2.39 to 2.85 Å, where Hf had 6 O at 2.09 Å, and lies 0.4 Å off the site, and one O atom has moved 0.9 Å away from the defect's site. At a charge of 0, it has 6 O at 2.38 to 2.82 Å, where Hf had 6 O at 2.09 Å, and lies 0.7 Å off the site, and one O atom has moved 1.8 Å away from the defect's site. At a charge of +1, with one unpaired electron and 88% of the atoms' spin on two O, it has 6 O at 2.36 to 2.68 Å, where Hf had 6 O at 2.09 Å, and lies 0.5 Å off the site, and one O atom has moved 1.7 Å away from the defect's site.", "At a charge of 0, HSE06 leaves a force of 0.9 eV/Å, net of any in the perfect cell, on an atom, so that state might gain up to some tenths of an eV by relaxing. With self-interaction taken out, the study in r²SCAN traps a hole 1.78 eV from the valence-band top, at a charge of −1. Methods can differ by half an eV or more on such a carrier, even on one structure.", "HSE06 often makes so wide a gap too narrow, by a few tenths of an eV or, in the widest, by over 2 eV, so levels may lie further from one edge or both than is given, and one just inside the true gap may be missed."]}, "run_times": {"this_property": ["Our DFT code, r²SCAN single point (7 atoms, 72 k-points): 5 s on 4 vCPUs (AMD EPYC).", "Our DFT code, HSE06 single point with band energies (7 atoms, 75 k-points, bands at 6 k-points): 46 s on 16 vCPUs (AMD EPYC).", "Our DFT code, r²SCAN single point with band energies (7 atoms, 147 k-points, bands at 4 k-points): 6 s on 4 vCPUs (AMD EPYC).", "Our DFT code, r²SCAN DFPT Γ-point phonons, permittivity and Born charges with their ground state (7 atoms, 72 k-points, further k-points of its own for the field's response): 35 s on 4 vCPUs (AMD EPYC).", "pydefect, finite-size charge corrections, 28 runs: 2 to 4 s each on 4 vCPUs (AMD EPYC), summing to 71 s.", "Its runs, timed or not, include those on the perfect crystal, and the semilocal search for the defect's structures."]}}